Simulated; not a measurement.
{"property": "binding energies and charge levels of a defect pair", "host": "4H-SiC", "formula": "SiC", "space_group": "P6_3mc", "defect": "Cl on a site of C next to vanadium (V, which isn't a vacancy) on a site of Si", "symbol": "Cl_C–V_Si", "method": "The defects' values and the gaps are calculated by DFT, and not measured. The main ones are the hybrid HSE06's, with r²SCAN's beside them where those were obtained. The program is the DFT code, a plane-wave PAW code, at 420 eV, with one mean-value k-point in each supercell. In every functional the cell is held at r²SCAN's lattice, and the host's sites and the distances between them are r²SCAN's. At each charge r²SCAN relaxed many starts in the small cell (sites, bonds made or broken, spins and random moves), and the best of those in the main cell. HSE06 then relaxed the best few at the charges that might be stable, with further starts where a carrier might settle on one atom. In the main cell the lowest states' energies add r²SCAN's change from that k-point to a 2×2×2 mesh. Charged cells have Kumagai and Oba's correction (Phys. Rev. B 89, 195205), by our own code, with the static permittivity. Band edges are the perfect crystal's in the same functional, a hybrid's from a coarse mesh plus r²SCAN's change to a fine one, and they aren't shifted to the measured gap. As a check of the size, r²SCAN's lowest structures were relaxed again in the large cell. There is no spin–orbit coupling, dispersion term or vibrational energy. Each run's spin is collinear and fixed. Open shells with no net spin were tried only on dangling bonds in a covalent crystal, or where some moments had turned over by themselves. Holes on separate anions were mostly tried only with parallel spins, so their net spin is undecided.", "known_error": "Against 60 measured levels of pairs, most of them in Si and none a deep one in an oxide, this method's HSE06 missed by 0.09 eV on average and by at most 0.42, so close levels or spins may be in the wrong order, and 14 of the 60 came out metastable or at or beyond a band's edge. Against 18 measured binding energies HSE06 missed by 0.21 eV on average and by at most 0.74, nearly always binding too strongly. Other functionals' values weren't checked against measurements. Levels in wide-gap oxides and nitrides are probably less sure, since they move with the share of exact exchange. The large cell moved about 95% of r²SCAN's levels and bindings by 0.09 eV or less, though it tends to move a layered host's further. Searching 61 defects again, with three times the random moves, found a lower state in HSE06 for 5 of them, by 0.2 to 0.5 eV, and at 7 of 183 stable charges.", "definitions": "The two parts are nearest neighbours of their kinds of site, and an interstitial lies beside its partner or on an atom beside it. A binding energy is the separate parts' energy less the pair's, so it's positive where they attract. At a fixed charge the parts share it in the cheapest way that their counted states allow, which may leave a hole (h⁺) or an electron (e⁻) to the crystal. At a given Fermi level each has its own stable charge, and electrons come and go at that level. A neutral defect is the lowest of its neutral state and its charged ones with their carriers given to the crystal, at the band's edge or self-trapped. Each charge has the lowest sites, shape and spin that were found for it, so a level may join states on unlike sites. Levels are thermodynamic. Stable charges, structures and unlabelled values are HSE06's. A level at or just beyond an edge is of a localised state, and may lie inside the real gap, above all where HSE06's is too narrow. Another functional's values are for the same charges, from its own valence band, and may lie outside its own gap. They're left out where no such state was obtained in it, or its lowest isn't counted. A state isn't counted if a carrier has over 30% of its weight spread on the far half of the atoms, so shallow, hydrogen-like levels are missing, and such a donor or acceptor shows as charged across the gap. Nor is one in which the host breaks down at an extreme charge, by joining its anions with more holes than the parts bring or by further atoms leaving their sites, though most that have a milder charge's shape do count, as do most pairs with v_O at +2. Such states weren't searched in full. A state's energy is its cell's less the perfect cell's, with its electrons exchanged at the valence band's top and no reservoir for its atoms. Its nearest atoms are in Å from its middle. An atom's moment is the spin in its share of the cell, which can be a neighbour's dangling bond's. A small v is a vacancy.", "notes_with_values_in_HSE06_unless_they_name_another_method": ["Some of these results are doubtful; see the notes after them."], "band_gap_eV": {"HSE06": 3.14, "r2SCAN": 2.6}, "binding_energies": {"at_fixed_charge": [{"reaction": "Cl_C(+3) + V_Si(0) → Cl_C–V_Si(+3)", "binding_eV": {"HSE06": 1.12, "r2SCAN": 1.2, "r2SCAN_in_the_large_cell": 1.2}}, {"reaction": "Cl_C(+2) + V_Si(0) → Cl_C–V_Si(+2)", "binding_eV": {"HSE06": 2.31, "r2SCAN": 2.11, "r2SCAN_in_the_large_cell": 2.12}}, {"reaction": "Cl_C(+2) + V_Si(-1) → Cl_C–V_Si(+1)", "binding_eV": {"HSE06": 2.05, "r2SCAN": 2.1, "r2SCAN_in_the_large_cell": 2.1}}, {"reaction": "Cl_C(+1) + V_Si(-1) → Cl_C–V_Si(0)", "binding_eV": {"HSE06": 1.57, "r2SCAN": 1.62, "r2SCAN_in_the_large_cell": 1.62}}, {"reaction": "Cl_C(0) + V_Si(-1) → Cl_C–V_Si(-1)", "binding_eV": {"HSE06": 1.29, "r2SCAN": 1.22, "r2SCAN_in_the_large_cell": 1.21}}], "by_fermi_level_in_HSE06": [{"fermi_level": "the valence band's top", "reaction": "Cl_C(+3) + V_Si(+1) + e⁻ → Cl_C–V_Si(+3)", "binding_eV": {"HSE06": 0.04}}, {"fermi_level": "mid-gap", "reaction": "Cl_C(+3) + V_Si(0) + e⁻ → Cl_C–V_Si(+2)", "binding_eV": {"HSE06": 2.06}}, {"fermi_level": "the conduction band's bottom", "reaction": "Cl_C(-1) + V_Si(-1) → Cl_C–V_Si(-1) + e⁻", "binding_eV": {"HSE06": 0.95}}], "between_neutral_defects_in_HSE06": {"binding_eV": {"HSE06": 2.13}, "with_their_carriers_in_the_crystal": []}}, "stable_charges_in_HSE06": [3, 2, 1, 0, -1], "charge_transition_levels": [{"transition": "(+3/+2)", "above_valence_band_eV": {"HSE06": 0.63, "r2SCAN": 0.41, "r2SCAN_in_the_large_cell": 0.41}, "below_conduction_band_in_HSE06_eV": 2.51}, {"transition": "(+2/+1)", "above_valence_band_eV": {"HSE06": 2.23, "r2SCAN": 1.77, "r2SCAN_in_the_large_cell": 1.78}, "below_conduction_band_in_HSE06_eV": 0.91}, {"transition": "(+1/0)", "above_valence_band_eV": {"HSE06": 2.66, "r2SCAN": 2.25, "r2SCAN_in_the_large_cell": 2.25}, "below_conduction_band_in_HSE06_eV": 0.48}, {"transition": "(0/-1)", "above_valence_band_eV": {"HSE06": 2.8, "r2SCAN": 2.43, "r2SCAN_in_the_large_cell": 2.43}, "below_conduction_band_in_HSE06_eV": 0.34}], "levels_at_or_just_beyond_an_edge_in_HSE06": [{"transition": "(+4/+3)", "above_valence_band_eV": {"HSE06": 0.0, "r2SCAN": -0.11, "r2SCAN_in_the_large_cell": -0.1}, "below_conduction_band_in_HSE06_eV": 3.14}], "parts_alone": {"Cl_C": {"stable_charges_in_HSE06": [3, 2, 1, 0, -1], "charge_transition_levels": [{"transition": "(+3/+2)", "above_valence_band_eV": {"HSE06": 1.83, "r2SCAN": 1.32, "r2SCAN_in_the_large_cell": 1.33}, "below_conduction_band_in_HSE06_eV": 1.31}, {"transition": "(+2/+1)", "above_valence_band_eV": {"HSE06": 2.19, "r2SCAN": 1.77, "r2SCAN_in_the_large_cell": 1.77}, "below_conduction_band_in_HSE06_eV": 0.95}, {"transition": "(+1/0)", "above_valence_band_eV": {"HSE06": 2.52, "r2SCAN": 2.04, "r2SCAN_in_the_large_cell": 2.02}, "below_conduction_band_in_HSE06_eV": 0.62}, {"transition": "(0/-1)", "above_valence_band_eV": {"HSE06": 2.81, "r2SCAN": 2.4, "r2SCAN_in_the_large_cell": 2.4}, "below_conduction_band_in_HSE06_eV": 0.33}]}, "V_Si": {"stable_charges_in_HSE06": [1, 0, -1], "charge_transition_levels": [{"transition": "(+1/0)", "above_valence_band_eV": {"HSE06": 1.08, "r2SCAN": 0.99, "r2SCAN_in_the_large_cell": 0.99}, "below_conduction_band_in_HSE06_eV": 2.06}, {"transition": "(0/-1)", "above_valence_band_eV": {"HSE06": 1.96, "r2SCAN": 1.76, "r2SCAN_in_the_large_cell": 1.76}, "below_conduction_band_in_HSE06_eV": 1.18}]}}, "states": [{"method": "HSE06, with r²SCAN's change to the finer mesh in its energy", "charge": 4, "stable_for_fermi_levels_eV": null, "net_spin_μB": 0, "structure": "One V lies 0.92 Å from a 4-fold site of Si, with 4 C at 1.88 to 2.06 Å, 3 Si at 2.53 to 2.54 Å and 1 Cl at 2.63 Å. One Cl lies on a 4-fold site of C, with 3 Si at 2.29 Å and 1 V at 2.63 Å. Those two atoms are 2.63 Å apart.", "energy_eV": {"HSE06": -3102.733}, "of_which_Kumagai_Oba_correction_eV": 2.99}, {"method": "HSE06, with r²SCAN's change to the finer mesh in its energy", "charge": 3, "stable_for_fermi_levels_eV": [0.0, 0.63], "net_spin_μB": 1, "structure": "One V lies 0.78 Å from a 4-fold site of Si, with 4 C at 1.88 to 2.22 Å, 1 Cl at 2.47 Å and 3 Si at 2.57 to 2.62 Å. One Cl lies on a 4-fold site of C, with 3 Si at 2.30 to 2.31 Å and 1 V at 2.47 Å. Those two atoms are 2.47 Å apart. Its largest moments, in μB, are 0.96 on V.", "energy_eV": {"HSE06": -3102.735}, "of_which_Kumagai_Oba_correction_eV": 1.791, "nearest_atoms": ["V 0.00 -0.02 -1.23", "Cl 0.00 0.02 1.23", "C 0.00 -1.90 -1.11", "C -1.66 0.99 -1.13", "C 1.66 1.00 -1.13", "C 0.00 0.04 -3.45", "Si 1.83 -1.02 2.16", "Si -1.83 -1.02 2.16", "Si 0.00 2.14 2.16", "Si 0.00 -1.86 -3.03", "Si 1.64 0.98 -3.00", "Si -1.64 0.98 -3.01"]}, {"method": "HSE06, with r²SCAN's change to the finer mesh in its energy", "charge": 2, "stable_for_fermi_levels_eV": [0.63, 2.23], "net_spin_μB": 2, "structure": "One V lies 0.62 Å from a 4-fold site of Si, with 4 C at 1.98 to 2.41 Å and 1 Cl at 2.35 Å. One Cl lies on a 4-fold site of C, with 3 Si at 2.29 Å and 1 V at 2.35 Å. Those two atoms are 2.35 Å apart. Its largest moments, in μB, are 1.77 on V.", "energy_eV": {"HSE06": -3102.102}, "of_which_Kumagai_Oba_correction_eV": 0.893, "nearest_atoms": ["V 0.00 0.00 -1.17", "Cl 0.00 0.00 1.17", "C 0.00 -1.97 -1.24", "C -1.71 0.98 -1.25", "C 1.72 0.99 -1.24", "Si 1.83 -1.05 2.06", "Si 0.00 2.11 2.06", "Si -1.83 -1.06 2.06", "C 0.00 0.00 -3.58"], "next_state_found": {"method": "HSE06", "higher_by_eV": {"HSE06": 0.4}, "net_spin_μB": 2, "structure": "One Cl lies on a 4-fold site of C, with 1 V at 2.24 Å and 3 Si at 2.26 to 2.33 Å. One V lies 0.33 Å from a 4-fold site of Si, with 3 C at 1.97 Å and 1 Cl at 2.24 Å. Those two atoms are 2.24 Å apart. Its largest moments, in μB, are 1.80 on V."}}, {"method": "HSE06, with r²SCAN's change to the finer mesh in its energy", "charge": 1, "stable_for_fermi_levels_eV": [2.23, 2.66], "net_spin_μB": 3, "structure": "One V lies 0.60 Å from a 4-fold site of Si, with 4 C at 1.98 to 2.44 Å and 1 Cl at 2.35 Å. One Cl lies on a 4-fold site of C, with 3 Si at 2.24 to 2.56 Å and 1 V at 2.35 Å. Those two atoms are 2.35 Å apart. Its largest moments, in μB, are 1.79 on V and 0.35 on Si.", "energy_eV": {"HSE06": -3099.872}, "of_which_Kumagai_Oba_correction_eV": 0.296, "nearest_atoms": ["V 0.00 0.00 -1.17", "Cl 0.00 0.00 1.17", "C 0.00 -1.98 -1.27", "C -1.71 0.98 -1.27", "C 1.72 0.98 -1.27", "Si 0.01 2.08 2.03", "Si -1.80 -1.04 2.03", "C 0.01 0.00 -3.61", "Si 2.05 -1.18 2.13"], "next_state_found": {"method": "HSE06, with r²SCAN's change to the finer mesh in its energy", "higher_by_eV": {"HSE06": 0.01}, "net_spin_μB": 1, "structure": "One Cl lies on a 4-fold site of C, with 3 Si at 2.24 to 2.56 Å and 1 V at 2.34 Å. One V lies 0.59 Å from a 4-fold site of Si, with 4 C at 1.97 to 2.44 Å and 1 Cl at 2.34 Å. Those two atoms are 2.34 Å apart. Its largest moments, in μB, are 1.78 on V and -0.35 on Si. With opposed moments it may be a broken-symmetry stand-in, in which case the true spin state and the gaps to other spins may differ."}}, {"method": "HSE06, with r²SCAN's change to the finer mesh in its energy", "charge": 0, "stable_for_fermi_levels_eV": [2.66, 2.8], "net_spin_μB": 2, "structure": "One V lies 0.59 Å from a 4-fold site of Si, with 4 C at 1.97 to 2.46 Å and 1 Cl at 2.35 Å. One Cl lies on a 4-fold site of C, with 3 Si at 2.23 to 2.69 Å and 1 V at 2.35 Å. Those two atoms are 2.35 Å apart. Of the host's other atoms, these have drawn together: Si–Si from 3.08 to 2.45 Å and Si–Si from 3.08 to 2.43 Å. Its largest moments, in μB, are 1.79 on V.", "energy_eV": {"HSE06": -3097.211}, "of_which_Kumagai_Oba_correction_eV": 0, "nearest_atoms": ["V 0.00 0.00 -1.17", "Cl 0.00 0.00 1.17", "C 0.00 -1.97 -1.29", "C -1.71 0.98 -1.29", "C 1.71 0.99 -1.29", "Si -1.79 -1.04 2.01", "Si 0.00 2.07 2.01", "C 0.00 0.00 -3.63", "Si 2.17 -1.25 2.15"], "next_state_found": {"method": "HSE06, with r²SCAN's change to the finer mesh in its energy", "higher_by_eV": {"HSE06": 0.03}, "net_spin_μB": 2, "structure": "One Cl lies on a 4-fold site of C, with 3 Si at 2.20 to 2.47 Å and 1 V at 2.33 Å. One V lies 0.41 Å from a 4-fold site of Si, with 3 C at 1.99 Å and 1 Cl at 2.33 Å. Those two atoms are 2.33 Å apart. Its largest moments, in μB, are 2.31 on V and -0.31 on Si. With opposed moments it may be a broken-symmetry stand-in, in which case the true spin state and the gaps to other spins may differ."}}, {"method": "HSE06, with r²SCAN's change to the finer mesh in its energy", "charge": -1, "stable_for_fermi_levels_eV": [2.8, 3.14], "net_spin_μB": 3, "structure": "One Cl lies on a 4-fold site of C, with 3 Si at 2.19 to 2.60 Å and 1 V at 2.34 Å. One V lies 0.38 Å from a 4-fold site of Si, with 3 C at 1.99 to 2.00 Å and 1 Cl at 2.34 Å. Those two atoms are 2.34 Å apart. Of the host's other atoms, these have drawn together: Si–Si from 3.08 to 2.48 Å, Si–Si from 3.08 to 2.49 Å and Si–Si from 3.08 to 2.48 Å. Its largest moments, in μB, are 2.32 on V and 0.10 on Cl.", "energy_eV": {"HSE06": -3094.406}, "of_which_Kumagai_Oba_correction_eV": -0.013, "nearest_atoms": ["Cl 0.00 0.00 1.17", "V 0.00 0.00 -1.17", "C 1.70 -0.98 -1.48", "C 0.00 1.97 -1.47", "C -1.71 -0.98 -1.47", "Si -1.81 -1.03 1.84", "Si -0.01 2.09 1.84", "Si 2.14 -1.23 1.99"], "next_state_found": {"method": "HSE06, with r²SCAN's change to the finer mesh in its energy", "higher_by_eV": {"HSE06": 0.14}, "net_spin_μB": 3, "structure": "One Cl lies on a 4-fold site of C, with 3 Si at 2.16 to 2.43 Å and 1 V at 2.33 Å. One V lies 0.37 Å from a 4-fold site of Si, with 3 C at 1.99 to 2.00 Å and 1 Cl at 2.33 Å. Those two atoms are 2.33 Å apart. Its largest moments, in μB, are 2.32 on V, 0.29 on Si and -0.28 on Si."}}, {"method": "HSE06, with r²SCAN's change to the finer mesh in its energy", "charge": -2, "stable_for_fermi_levels_eV": null, "net_spin_μB": 2, "structure": "One Cl lies on a 4-fold site of C, with 3 Si at 2.13 to 2.60 Å and 1 V at 2.32 Å. One V lies 0.33 Å from a 4-fold site of Si, with 3 C at 2.01 to 2.02 Å and 1 Cl at 2.32 Å. Those two atoms are 2.32 Å apart. Of the host's other atoms, these have drawn together: Si–Si from 3.08 to 2.47 Å, Si–Si from 3.08 to 2.50 Å and Si–Si from 3.08 to 2.50 Å. Its largest moments, in μB, are 2.36 on V and -0.29 on Si.", "energy_eV": {"HSE06": -3091.167}, "of_which_Kumagai_Oba_correction_eV": 0.278}, {"method": "HSE06, with r²SCAN's change to the finer mesh in its energy", "charge": -3, "stable_for_fermi_levels_eV": null, "net_spin_μB": 3, "structure": "One Cl lies on a 4-fold site of C, with 3 Si at 2.11 to 2.58 Å and 1 V at 2.32 Å. One V lies 0.33 Å from a 4-fold site of Si, with 3 C at 2.01 to 2.02 Å and 1 Cl at 2.32 Å. Those two atoms are 2.32 Å apart. Of the host's other atoms, these have drawn together: Si–Si from 3.08 to 2.48 Å, Si–Si from 3.08 to 2.47 Å, Si–Si from 3.08 to 2.51 Å, Si–Si from 3.08 to 2.52 Å and Si–Si from 3.08 to 2.48 Å, and 1 more pairs. Its largest moments, in μB, are 2.37 on V.", "energy_eV": {"HSE06": -3087.729}, "of_which_Kumagai_Oba_correction_eV": 0.828}], "search": {"charges_tried": [-4, -3, -2, -1, 0, 1, 2, 3, 4, 5, 6], "r2SCAN_relaxations_in_the_small_cell": 610, "r2SCAN_relaxations_in_the_main_cell": 86, "HSE06_relaxations": 45}, "host_crystal": {"lattice": "relaxed in r²SCAN", "primitive_cell_Å": ["3.0775 0.0000 0.0000", "-1.5388 2.6652 0.0000", "0.0000 0.0000 10.0765"], "atoms_Å": ["Si 0.0000 0.0000 10.0762", "Si 0.0000 0.0000 5.0380", "Si 0.0000 1.7768 2.5194", "Si 1.5388 0.8884 7.5577", "C 0.0000 0.0000 1.8885", "C 0.0000 0.0000 6.9268", "C 0.0000 1.7768 4.4143", "C 1.5388 0.8884 9.4526"], "static_permittivity_in_r2SCAN_xx_yy_zz": [9.7, 9.7, 10.4], "supercells": {"small": {"atoms": 96, "nearest_image_Å": 10.7}, "main": {"atoms": 160, "nearest_image_Å": 12.3, "matrix": [[0, 4, 0], [2, -1, -1], [-5, -2, 0]], "k_point": [0.188, 0.145, 0.25]}, "large": {"atoms": 320, "nearest_image_Å": 15.9}}}, "notes_on_the_results": {"notes_with_values_in_HSE06_unless_they_name_another_method": ["Cl_C–V_Si(+4) has a charge correction of 3.0 eV, so its energy is less sure.", "Cl_C–V_Si(+1) has another spin within 0.1 eV, so its spin is undecided.", "Cl_C–V_Si(0) has another spin within 0.1 eV, so its spin is undecided.", "Cl_C(+1) has another spin within 0.1 eV, so its spin is undecided."]}, "run_times": ["search of many r²SCAN relaxations, four at a time, in the small cell, 16 runs (96 atoms): 637 to 2,998 s each on 16 vCPUs (AMD EPYC).", "r²SCAN relaxation, in the main cell, 90 runs: 28 to 165 s each on 8 vCPUs (AMD EPYC, Intel Xeon).", "HSE06 band edges, in the primitive cell (8 atoms): 8 s on 32 vCPUs (AMD EPYC).", "r²SCAN band edges, in the primitive cell, 2 runs (8 atoms): 6 to 10 s each on 32 vCPUs (AMD EPYC).", "HSE06 relaxation, in the main cell, 46 runs: 5 to 21 s each on one H100.", "r²SCAN single point, in the main cell on 2×2×2 k-points, 42 runs: 35 to 119 s each on 16 vCPUs (AMD EPYC, Intel Xeon).", "r²SCAN single point, in the main cell, 16 runs: 20 to 62 s each on 8 vCPUs (AMD EPYC, Intel Xeon).", "r²SCAN relaxation, in the large cell: 31 s on 32 vCPUs (AMD EPYC).", "r²SCAN relaxation, in the large cell, 7 runs: 5 to 10 s each on one H100."]}